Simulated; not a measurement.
{"formula": "CoRe2O8·4H2O", "space_group": "P-1", "property": "refractive index and optical absorption", "method": {"name": "r²SCAN+U+rVV10 by independent particles, moved to HSE06's gap, without excitons, local fields, phonons or spin–orbit coupling", "program": "dft", "known_error": "We have no test on magnets, and in our tests on 54 other crystals with direct gaps over 1.2 eV, it missed the refractive index measured below the gap by 3% on average."}, "notes": ["In a magnet one shift for all transitions is crude, and those within an ion's own shell, which colour many such crystals, are missing. If p, d or f levels of Re form a band edge, spin–orbit coupling mixes them, which can brighten a weak or forbidden transition, though not one that parity forbids, and can shrink the spread between polarisations.", "The onsets share the error of HSE06's gap. In our tests on 44 magnetic insulators of 3d metals, HSE06 missed the measured gap, mostly an edge of absorption, by 0.7 eV on average, and was usually too wide.", "Coordinates of k are in the reciprocal axes of the conventional cell.", "The remaining notes are on the crystal's structure and ground state.", "In our tests on oxides, the gap in r²SCAN with a U missed measured ones by 0.5 eV on average, and was about as often too wide as too narrow.", "r²SCAN+U+rVV10 can choose the wrong magnetic order, or give one to a crystal that really has none."], "caution": "The crystal's structure or ground state is in some doubt; see the notes after the results.", "values": {"refractive_index_at_long_wavelengths": 1.83, "electronic_permittivity": 3.34, "refractive_index_at_589_nm": 1.87, "refractive_index_at_589_nm_by_polarisation": {"at 35° from b": 1.84, "at 51° from c": 1.88, "another way at 51° from c": 1.9}, "birefringence_at_long_wavelengths": 0.055, "birefringence_at_589_nm": 0.066, "abbe_number": 26, "onset_of_direct_absorption_at_1_per_μm_eV": 4.06, "onset_above_band_gap_eV": 0.12, "onset_of_direct_absorption_at_10_per_μm_eV": 4.79, "direct_absorption_at_589_nm_per_μm": 0, "efficiency_of_an_ideal_solar_cell_0.5_μm_thick_by_direct_absorption_percent": 0.0}, "structure": {"cell": {"a": 6.842, "b": 6.263, "c": 6.992, "alpha": 65.76, "beta": 70.64, "gamma": 71.7}, "sites": [["Co", "1a", 0, 0, 0], ["Re", "2i", 0.4283, 0.6706, 0.709], ["O", "2i", 0.0215, 0.3389, 0.776], ["O", "2i", 0.1358, 0.0799, 0.1779], ["O", "2i", 0.2968, 0.8986, 0.814], ["O", "2i", 0.3053, 0.3158, 0.3866], ["O", "2i", 0.3251, 0.7148, 0.4985], ["O", "2i", 0.3946, 0.3994, 0.9079], ["H", "2i", 0.1294, 0.3347, 0.6442], ["H", "2i", 0.0988, 0.5356, 0.2677], ["H", "2i", 0.1988, -0.045, 0.2935], ["H", "2i", 0.2369, 0.1834, 0.0883]], "relaxed_in": "r²SCAN+U+rVV10 (U = 2.3 eV on Co)", "starting_structure": "a calculated one from the Materials Project"}, "ground_state": {"method": "r²SCAN+U+rVV10", "program": "dft", "energy_above_hull_meV_per_atom": 0, "magnetic_order": "ferromagnetic", "kind_of_order_is_decided_in_this_method": false}, "notes_on_the_results": {"notes": ["Every transition is moved up by 0.79 eV, which makes the least direct gap 3.95 eV, as in HSE06. That is also its band gap, to within 0.02 eV.", "The transition across r²SCAN+U+rVV10's least direct gap, at a point near k = (0.37, 0.09, −0.25), is forbidden or nearly so: its Kane energy 2|p|²/m is under 0.01 eV. The first transition at that point whose mean Kane energy is 1 eV or more lies 1.75 eV higher.", "Some polarisation reaches 1 per μm at 4.01 eV, and at 4.30 eV all of them do, a spread of 0.29 eV. The first polarisation lies at 50° from c and the last at 44° from c, 85° apart.", "Up to 11 eV, the mean ε₂, smoothed by 0.1 eV, has 6 peaks, of which the lowest in energy and the most prominent are 0.61 at 4.3 eV, 6.3 at 5.9 eV, 3.4 at 8.3 eV and 3.5 at 10.1 eV.", "The remaining notes are on the crystal's structure and ground state.", "The magnetic order is undecided, since the lowest states are too close to rank with confidence."]}, "run_times": {"this_property": ["HSE06 single point with band energies (23 atoms, 3×3×3 k-mesh, bands at 10 k-points, spin-polarised): 65 s on 16 vCPUs (AMD EPYC).", "r²SCAN+U+rVV10 single point with independent-particle optics (23 atoms, 180 k-points, 140 bands, k·p interpolation between the k-points, spin-polarised): 1.7 min on 16 vCPUs (AMD EPYC).", "r²SCAN+U+rVV10 single point with independent-particle optics (23 atoms, 180 k-points, 1 k-point for the optics, 49 empty bands, spin-polarised): 2.0 min on 16 vCPUs (AMD EPYC).", "Together these used 77 vCPU-minutes."]}}